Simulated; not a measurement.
{"fragment": "CH3CH2C(C)O", "formula": "C4H5O", "face": "Ru(10-15)", "about": "Part of a network of reactions for the thermal atomic layer deposition of Ru on itself. The slab was cut from the crystal at rev-vdW-DF2's lattice (a = 2.711, c = 4.276 Å), and is 7.2 Å thick, with its lowest 50% of atoms held. It has narrow (0001) terraces, between steps of both close-packed sorts. In rev-vdW-DF2's tests of this slab with Cl, CO and an adatom, a finer k-mesh than the energies' moved an energy of adsorption by up to 0.01 eV (0.6%), a wider cell (where the site was the same) by 0.01 eV (0.6%), and more held layers by 0.13 eV (7.0%), where the percentages are of those energies' mean size.", "method": "Plane-wave PAW DFT. rev-vdW-DF2 made the structures and vibrations, from starts that learned potentials proposed, and r²SCAN+rVV10, optB88-vdW and RPBE are single points on those structures. optB88-vdW is close kin to rev-vdW-DF2, so their agreement shows little, and RPBE has no dispersion, so it binds large fragments too weakly. A star marks what is adsorbed. Each fragment is alone in its cell on a clean face, where a film that grows is crowded and rough. Energies are electronic, with no zero-point energy unless they say so. The slab is Ru80, with its lowest 40 atoms held, in a cell of 1.35 nm² by 25 Å, with a dipole correction. Its k-mesh is 2×2 shifted for structures and 3×3 for energies, which are extrapolated from a Gaussian smearing of 0.2 eV. Each energy had a search for lower electronic states. rev-vdW-DF2's also tested for a magnet, and the other methods have spin only where it found one. Free molecules and solids were relaxed in rev-vdW-DF2 too, in cells and meshes of their own, and each method has one cutoff for them and the slab. Atoms count as bonded within 1.22 times the sum of their covalent radii plus 0.1 Å, and hollows of different stacking aren't told apart. Wavenumbers are with the slab held still, so by the reduced mass the stretch of a bond to one of its atoms is too low, by up to about half where that atom is much the lighter.", "search": "The learned potential PET-MAD relaxed 112 starts, which were made by docking it at random sites. It then tried 96 changes to the lowest. Another learned potential relaxed 144 more starts. DFT relaxed 5 of the proposed structures.", "known_errors": ["Against 9 binding energies of H, O and small molecules on Ru, Rh and Ir, derived from measurements, the mean absolute error was 0.33 eV (29% of the mean size) in rev-vdW-DF2, 0.49 (43%) in r²SCAN+rVV10, 0.33 (29%) in optB88-vdW and 0.29 (25%) in RPBE. In rev-vdW-DF2, all of them were too strong. RPBE's error is mostly that of NH₃ and two alkanes, which it binds too weakly or not at all. In rev-vdW-DF2, 7 differences between them of over 0.2 eV (0.61 on average) were 25% off, and 100% had the right sign. So rev-vdW-DF2 missed our pass mark (0.2 eV and 25%, with differences under 50% off and 85% right in sign). Trends between faces are barely tested. No measured case had a halogen, a precursor or a large ligand, or was on Mo or a compound.", "A random 75 early fragments were searched again, about three times as hard and from another seed. In rev-vdW-DF2 that found a state over 0.1 eV lower (3% of a mean formation energy) in 6 of them, by at most 0.8 eV. The larger ones among them had had about 50 to 65 starts on PET-MAD, where later ones have 112."], "formation_energy_eV": {"reaction": "4 CH4(g) + H2O(g) → CH3CH2C(C)O* + 6.5 H2(g)", "rev-vdW-DF2": 2.16, "r²SCAN+rVV10": 2.39, "optB88-vdW": 2.19, "RPBE": 4.0, "range": "1.84 eV, 69% of their mean size (0.23 eV without RPBE)", "signs": "agree"}, "in_rev-vdW-DF2": {"bonded": "C to 3 Ru; C to 1 Ru; O to 2 Ru", "bonds_to_the_slab_Å": {"C1–Ru(s)": [1.99, 2.04, 2.08], "C2–Ru(s)": [2.49], "O3–Ru(s)": [2.14, 2.17]}, "own_bonds_Å": {"C1–C2": 1.43, "C2–O3": 1.35, "C2–C4": 1.51, "C4–C7": 1.52}, "bader_charge_e": -0.91, "bader_charges_e": {"C1": -0.5, "C2": 0.52, "O3": -1.04, "C4": 0.06, "C7": 0.02}, "work_function_eV": {"clean": 4.87, "with_it": 4.61}, "d_band_centre_of_the_bonded_atoms_when_clean_eV": -1.45, "largest_move_of_a_slab_atom_Å": 0.14, "wavenumbers_cm-1": "62 81 132 198 227 260 271 321 411 500 581 632 759 842 968 1031 1044 1175 1218 1247 1327 1338 1391 1411 1431 2793 2898 2940 2982 3026", "poses_and_their_eV_above_it_on_the_structures_mesh": [["C to 3 Ru; C to 1 Ru; O to 2 Ru", 0.0], ["C to 3 Ru; C to 1 Ru; O to 2 Ru", 0.05], ["C to 4 Ru; O to 1 Ru", 0.36]], "structure_Å": "C1 0.00 0.00 -0.01; C2 0.70 0.62 1.07; O3 1.95 0.20 1.35; C4 0.03 1.45 2.14; H5 -0.94 1.80 1.74; H6 -0.21 0.75 2.96; C7 0.86 2.61 2.66; H8 1.84 2.28 3.05; H9 1.04 3.34 1.85; H10 0.33 3.14 3.47; Ru(s) 0.29 1.46 -1.46; Ru(s) 0.60 -1.32 -1.44; Ru(s) -1.88 -0.18 -0.65; Ru(s) 2.63 1.67 -0.10; Ru(s) 2.91 -1.03 -0.11"}, "run_times": ["a search for a fragment's poses with the learned potential PET-MAD (90 atoms): 657 s on 16 vCPUs (Intel Xeon).", "relaxations with a learned potential, and not DFT (90 atoms): 38 s on one shared H100.", "rev-vdW-DF2 relaxation of a slab, 6 runs (80 to 90 atoms): 45 to 500 s each on 16 vCPUs (AMD EPYC, Intel Xeon).", "rev-vdW-DF2 single point on a slab, with a search for lower electronic states, 3 runs (80 to 90 atoms): 31 to 407 s each on 16 vCPUs (AMD EPYC).", "r²SCAN+rVV10 single point on a slab, with a search for lower electronic states, 2 runs (80 to 90 atoms): 170 to 372 s each on 16 vCPUs (AMD EPYC, Intel Xeon).", "optB88-vdW single point on a slab, with a search for lower electronic states, 2 runs (80 to 90 atoms): 45 to 155 s each on 16 vCPUs (AMD EPYC).", "RPBE single point on a slab, with a search for lower electronic states, 2 runs (80 to 90 atoms): 39 to 54 s each on 16 vCPUs (AMD EPYC).", "rev-vdW-DF2 force constants of an adsorbate by finite differences in the DFT code, 2 runs (90 atoms): 634 to 645 s each on 16 vCPUs (AMD EPYC)."]}